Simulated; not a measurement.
{"formula": "Mg3Pd4Ga4", "space_group": "Immm", "property": "relaxed structure and formation energy", "method": {"name": "r²SCAN", "program": "dft", "known_error": "On alloys and other crystals with few anions or none in our tests, it missed measured formation enthalpies by 0.05 eV per atom and volumes by 1.5% on average. Its competing phases and elements may have used any of our builds. Put on one zero, their energies agreed within 0.13 meV per atom in nine of ten, but about one magnetic run in fifty ended in another state."}, "notes": ["A learned potential took the relaxation's first steps, and DFT finished it. No distortion of lower symmetry was looked for, except any that an order of spins or orbitals brings, so the crystal may be unstable against one.", "The hull is built from a list of measured and predicted phases of these elements, in the same method. Most of those were relaxed by a learned potential and then loosely by DFT, which in a few left the potential's cell as it was.", "In our tests the cohesive energies of 22 transition metals missed by 0.4 eV per atom on average, and a compound carries its elements' errors in proportion.", "The states at the Fermi level are averaged over about 0.1 eV.", "A label such as Mg1 counts that element's sites, in the structure's order.", "The formation energy is relative to hcp Mg, fcc Pd (ferromagnetic in r²SCAN, unlike the real metal; the moments lower that metal by about 10 meV per Pd atom) and α-Ga.", "Our list of phases has no other structure of this formula, so none was compared."], "structure": {"cell": {"a": 3.172, "b": 7.9, "c": 14.67}, "sites": [["Mg", "2a", 0, 0, 0], ["Mg", "4j", 0.5, 0, 0.3982], ["Pd", "4h", 0, 0.2121, 0.5], ["Pd", "4i", 0, 0, 0.2467], ["Ga", "8l", 0, 0.2991, 0.3354]], "relaxed_in": "r²SCAN", "before_relaxation": {"source": "a calculated one from the Alexandria database", "space_group": "Immm", "cell": {"a": 3.132, "b": 8.264, "c": 14.581}, "sites": [["Mg", "2a", 0, 0, 0], ["Mg", "4j", 0.5, 0, 0.3978], ["Pd", "4h", 0, 0.2146, 0.5], ["Pd", "4i", 0, 0, 0.2442], ["Ga", "8l", 0, 0.2921, 0.3317]]}}, "values": {"formation_energy_eV_per_atom": -0.527, "energy_above_hull_meV_per_atom": 78, "cohesive_energy_eV_per_atom": 3.52, "band_gap_eV": 0.0, "states_at_fermi_level_per_eV_per_atom": 0.31, "unenhanced_sommerfeld_coefficient_mJ_per_K2_per_mol_of_atoms": 0.73, "density_g_per_cm3": 7.02, "volume_Å3_per_atom": 16.71, "magnetic_order": "none", "dimensions_of_bonding": 3, "is_polar": false, "nearest_neighbours_Å": {"Pd–Ga": 2.51, "Mg–Pd": 2.73}, "neighbours": {"Mg1": "4 Pd at 2.77 Å, 2 Mg at 3.17 Å and 8 Ga at 3.30 Å", "Mg2": "6 Pd (2 at 2.73 and 4 at 2.75 Å), 3 Mg (1 at 2.99 and 2 at 3.17 Å) and 4 Ga at 2.99 Å", "Pd1": "2 Ga at 2.51 Å, 6 Mg (4 at 2.75 and 2 at 2.77 Å) and 2 Pd at 3.17 Å", "Pd2": "6 Ga (4 at 2.55 and 2 at 2.70 Å) and 2 Mg at 2.73 Å", "Ga": "4 Pd (1 at 2.51, 2 at 2.55 and 1 at 2.70 Å), 4 Mg (2 at 2.99 and 2 at 3.30 Å) and 5 Ga (2 at 3.06 and 3 at 3.17 Å)"}, "lowest_mixture_of_other_formulas": [{"formula": "MgPdGa", "space_group": "Pnma", "share_of_atoms": 0.818, "formation_energy_eV_per_atom": -0.594, "structure_is_by_analogy": true}, {"formula": "PdGa", "space_group": "P2_13", "share_of_atoms": 0.182, "formation_energy_eV_per_atom": -0.656, "structure_is_from": "the Materials Project"}], "energy_above_that_mixture_meV_per_atom": 78}, "notes_on_the_results": {"notes": ["No lower state came from starting with parallel spins."]}, "run_times": {"relaxation_and_ground_state": ["The learned potential PET-MAD, first guess at the structure, which DFT may not use (11 atoms): 12 s on 4 vCPUs (AMD EPYC).", "r²SCAN single point, 4 runs (11 atoms): from 10 s (64 k-points, spin-polarised) to 20 s (192 k-points, spin-polarised, light settings) on 4 vCPUs (AMD EPYC), summing to 59 s.", "r²SCAN single point (11 atoms, 540 k-points): 10 s on 16 vCPUs (AMD EPYC).", "r²SCAN relaxation, 2 runs (11 atoms): 14 s (540 k-points, 4 steps) and 16 s (225 k-points, 9 steps) on 16 vCPUs (AMD EPYC).", "r²SCAN single point with band energies (11 atoms, 288 k-points, bands at 205 k-points): 16 s on 16 vCPUs (AMD EPYC).", "Together these used 20 vCPU-minutes."]}}